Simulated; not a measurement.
{"material": "amorphous Ga₀.₅Si₀.₅O₁.₀₇N₀.₄₆ on InSb", "family": "amorphous insulators on silicon, germanium and other cubic channels", "design": {"channel": "InSb", "host": "Si", "guest": "Ga", "share": 0.5, "nitrogen": 0.3}, "what": "one periodic stack of amorphous Ga₀.₅Si₀.₅O₁.₀₇N₀.₄₆ and InSb(001), with two interfaces", "formula": "Ga43In48N43O98Sb40Si43", "method": "A stack is periodic, with two abrupt interfaces on InSb(001), and has no native oxide, interlayer, hydrogen or fixed charge. Both of the channel's faces end in In. The insulator has just enough extra anions to take the electrons of the faces' cut bonds. The insulator was melted and quenched between the faces by the learned potential PET-MAD, with every mass set to 25 u, under restraints that keep the channel whole, its back bonds free of anions, the anions apart and the film unpolarised. Then r²SCAN relaxed it for up to about eight steps at one k-point, with the channel's inner planes held, and lined up the two sides by the potentials at their atoms. The insulator's edges are medians over 6 cells of the glass alone, which PET-MAD quenched and r²SCAN relaxed. They are from PBE0 with 1/ε∞ of exact exchange, in one snapshot of PET-MAD's zero-point and 300 K vibrations. The channel's edges are HSE06's at r²SCAN's lattice, with the valence edge raised as spin–orbit coupling raises r²SCAN's. The code is our DFT code, but for the channel's lattice and spin–orbit shift and the glass's ε∞, which are VASP's.", "check_against_measurements": {"summary": "This method failed its check, against internal photoemission from one group on 12 channels and photoemission from seven groups on silicon. Between channels, a change in the insulator's conduction edge over the channel's valence edge was 0.68 eV off (root mean square), where 0.5 was allowed and predicting no change gives 0.70. A change of insulator was 0.69 eV off for electrons, against 0.64, and 0.87 for holes, against 0.92. Without silica, both were about twice as far off as predicting no change. Against internal photoemission, the conduction edges of insulators other than silica lay 0.5 eV too low on silicon, on average, and 0.5 eV too high on germanium. Barriers for holes were 0.7 eV too high on average, and Al₂O₃'s and HfO₂'s on silicon 0.9 to 2.3 eV too high. Nine of the alloy channels weren't compared, SiGe among them. The channel's gap, which the barrier for electrons subtracts, is unchecked, as are the density, the permittivity and the bonds.", "properties": {}}, "caveats": ["The potential feels no long-range field, and it sets where the ions near the interface end up, and so the interface's dipole. Melting eight pairs again in r²SCAN moved their mean barriers by up to 0.7 eV, and the standard errors leave that out.", "A stack has a gap if r²SCAN gives it over 0.3 eV at its one k-point. The others are averaged in, and the mean is unsound if they are the majority.", "By our own rule, a cell is partly crystallised if its cations' strongest Bragg peak is over half a perfect crystal's. Glassy ones have 0.15 to 0.4 of it, and some lie between.", "The hybrid's gaps of these glasses can miss those of real films by about 2 eV either way. Silica's is 9.9 eV against a measured 8.9 (Afanas'ev and Stesmans, 2000)."], "caution": "Some of these results are doubtful; see the notes after them.", "this_stack": {"electron_barrier_ev": 2.599, "hole_barrier_ev": 2.678, "r2scan_gap_at_one_k_point_ev": 0.781}, "mean_of_all_stacks": {"electron_barrier_ev": 2.907, "hole_barrier_ev": 2.369, "percent_with_a_gap": 80.0}, "partly_crystallised": false, "strongest_bragg_peak_of_the_cations": 0.123, "mean_atom_of_the_channel_faces": {"bonds_to_insulator_anions": 1.938, "bonds_to_insulator_cations": 0.5, "bonds_along_the_face": 0.0, "share_with_under_four_bonds": 0.062}, "largest_force_left_ev_angstrom": 0.042, "quench_ps": 14.1, "structure_from_learned_potential": {"lattice_angstrom": [[13.113, 0.0, 0.0], [0.0, 13.113, 0.0], [0.0, 0.0, 36.269]], "sites_fractional": [["In", 0.0057, 0.9815, 0.4415], ["In", 0.196, 0.1962, 0.4573], ["In", 0.9921, 0.5013, 0.4659], ["In", 0.2862, 0.7552, 0.4523], ["In", 0.5016, 0.0276, 0.4284], ["In", 0.7164, 0.1962, 0.4456], ["In", 0.488, 0.3992, 0.4579], ["In", 0.755, 0.7599, 0.4573], ["Sb", 0.1159, 0.3724, 0.4176], ["Sb", 0.3399, 0.1339, 0.4005], ["Sb", 0.1382, 0.8536, 0.4055], ["Sb", 0.3883, 0.5978, 0.4131], ["Sb", 0.6365, 0.3641, 0.4043], ["Sb", 0.8755, 0.1158, 0.4022], ["Sb", 0.6331, 0.8721, 0.4041], ["Sb", 0.8754, 0.6228, 0.4137], ["In", 0.0004, 0.2554, 0.3631], ["In", 0.2406, 0.9897, 0.3585], ["In", 0.9954, 0.7422, 0.3625], ["In", 0.2505, 0.5003, 0.3649], ["In", 0.4954, 0.2502, 0.3613], ["In", 0.7481, 0.9966, 0.3585], ["In", 0.4951, 0.7383, 0.3648], ["In", 0.7539, 0.5058, 0.3622], ["Sb", 0.125, 0.125, 0.3164], ["Sb", 0.375, 0.375, 0.3164], ["Sb", 0.125, 0.625, 0.3164], ["Sb", 0.375, 0.875, 0.3164], ["Sb", 0.625, 0.125, 0.3164], ["Sb", 0.875, 0.375, 0.3164], ["Sb", 0.625, 0.625, 0.3164], ["Sb", 0.875, 0.875, 0.3164], ["In", 0.0, 0.0, 0.2712], ["In", 0.25, 0.25, 0.2712], ["In", 0.0, 0.5, 0.2712], ["In", 0.25, 0.75, 0.2712], ["In", 0.5, 0.0, 0.2712], ["In", 0.75, 0.25, 0.2712], ["In", 0.5, 0.5, 0.2712], ["In", 0.75, 0.75, 0.2712], ["Sb", 0.125, 0.375, 0.226], ["Sb", 0.375, 0.125, 0.226], ["Sb", 0.125, 0.875, 0.226], ["Sb", 0.375, 0.625, 0.226], ["Sb", 0.625, 0.375, 0.226], ["Sb", 0.875, 0.125, 0.226], ["Sb", 0.625, 0.875, 0.226], ["Sb", 0.875, 0.625, 0.226], ["In", 0.0, 0.25, 0.1808], ["In", 0.25, 0.0, 0.1808], ["In", 0.0, 0.75, 0.1808], ["In", 0.25, 0.5, 0.1808], ["In", 0.5, 0.25, 0.1808], ["In", 0.75, 0.0, 0.1808], ["In", 0.5, 0.75, 0.1808], ["In", 0.75, 0.5, 0.1808], ["Sb", 0.125, 0.125, 0.1356], ["Sb", 0.375, 0.375, 0.1356], ["Sb", 0.125, 0.625, 0.1356], ["Sb", 0.375, 0.875, 0.1356], ["Sb", 0.625, 0.125, 0.1356], ["Sb", 0.875, 0.375, 0.1356], ["Sb", 0.625, 0.625, 0.1356], ["Sb", 0.875, 0.875, 0.1356], ["In", 0.0084, 0.9922, 0.0911], ["In", 0.2529, 0.2454, 0.0902], ["In", 0.9952, 0.5069, 0.0885], ["In", 0.2512, 0.7464, 0.0901], ["In", 0.5026, 0.0013, 0.0897], ["In", 0.7555, 0.2445, 0.0915], ["In", 0.5066, 0.4911, 0.0938], ["In", 0.7535, 0.756, 0.087], ["Sb", 0.136, 0.3832, 0.0477], ["Sb", 0.3837, 0.1293, 0.0441], ["Sb", 0.1311, 0.8675, 0.0408], ["Sb", 0.3912, 0.6214, 0.0507], ["Sb", 0.636, 0.382, 0.0469], ["Sb", 0.875, 0.1098, 0.0487], ["Sb", 0.6431, 0.8997, 0.0433], ["Sb", 0.8933, 0.6458, 0.0385], ["In", 0.9946, 0.2519, 0.0134], ["In", 0.3045, 0.9511, 0.0061], ["In", 0.0654, 0.7331, 0.982], ["In", 0.2715, 0.5075, 0.002], ["In", 0.5366, 0.2478, 0.9988], ["In", 0.7813, 0.0076, 0.9865], ["In", 0.5165, 0.756, 0.0104], ["In", 0.7156, 0.5541, 0.0077], ["O", 0.5947, 0.2898, 0.6247], ["Ga", 0.0453, 0.2855, 0.7551], ["O", 0.0207, 0.7995, 0.9285], ["Ga", 0.1326, 0.0169, 0.8538], ["N", 0.9473, 0.3848, 0.7603], ["O", 0.5706, 0.2099, 0.6945], ["O", 0.5228, 0.1343, 0.7695], ["O", 0.9869, 0.9444, 0.7772], ["Ga", 0.887, 0.6953, 0.7455], ["O", 0.5133, 0.0134, 0.4879], ["Ga", 0.1314, 0.3326, 0.8453], ["O", 0.9225, 0.0173, 0.9493], ["Si", 0.8212, 0.5439, 0.6167], ["Si", 0.5388, 0.6378, 0.8024], ["Si", 0.8163, 0.1936, 0.6593], ["N", 0.201, 0.5396, 0.7842], ["O", 0.2544, 0.0294, 0.8793], ["Ga", 0.729, 0.746, 0.9559], ["O", 0.0904, 0.4475, 0.9631], ["Si", 0.3484, 0.2949, 0.6396], ["Ga", 0.5111, 0.2025, 0.5897], ["O", 0.7255, 0.1135, 0.6528], ["O", 0.1171, 0.6432, 0.5725], ["Ga", 0.2032, 0.9157, 0.6117], ["Si", 0.4403, 0.068, 0.7937], ["O", 0.5357, 0.5475, 0.8322], ["N", 0.935, 0.9745, 0.4922], ["Si", 0.2166, 0.2913, 0.7069], ["Si", 0.9984, 0.0607, 0.7909], ["O", 0.1021, 0.7444, 0.7935], ["O", 0.609, 0.1179, 0.5762], ["O", 0.3252, 0.3771, 0.6064], ["O", 0.4008, 0.7288, 0.5586], ["N", 0.6054, 0.9102, 0.8568], ["O", 0.3868, 0.9035, 0.7131], ["O", 0.3684, 0.3068, 0.4764], ["Ga", 0.971, 0.9157, 0.7201], ["O", 0.802, 0.0738, 0.5683], ["O", 0.8497, 0.387, 0.8405], ["N", 0.4321, 0.3461, 0.6695], ["Si", 0.9759, 0.0921, 0.5071], ["Ga", 0.5547, 0.6533, 0.925], ["O", 0.8991, 0.1458, 0.6883], ["Si", 0.3734, 0.0643, 0.632], ["N", 0.324, 0.5193, 0.8606], ["Si", 0.3516, 0.3952, 0.8461], ["O", 0.7077, 0.4963, 0.5141], ["Ga", 0.264, 0.9473, 0.696], ["N", 0.8138, 0.4978, 0.7051], ["Ga", 0.3672, 0.8624, 0.5729], ["Si", 0.2243, 0.9922, 0.776], ["Si", 0.1296, 0.2325, 0.6339], ["Ga", 0.3928, 0.5212, 0.9114], ["O", 0.5536, 0.1747, 0.4493], ["Ga", 0.6613, 0.423, 0.9281], ["Ga", 0.8884, 0.1587, 0.9368], ["Ga", 0.1385, 0.7568, 0.8962], ["N", 0.2463, 0.8399, 0.9174], ["O", 0.4481, 0.6302, 0.5003], ["Si", 0.9367, 0.4749, 0.7262], ["Ga", 0.7278, 0.3179, 0.6027], ["Ga", 0.3435, 0.0722, 0.5475], ["N", 0.2315, 0.2767, 0.6615], ["N", 0.467, 0.3622, 0.8633], ["Ga", 0.3711, 0.6761, 0.8594], ["Ga", 0.4306, 0.09, 0.9432], ["O", 0.0152, 0.4432, 0.6935], ["O", 0.9889, 0.7889, 0.7367], ["Si", 0.5267, 0.6216, 0.7222], ["O", 0.9294, 0.0828, 0.8265], ["Ga", 0.9751, 0.8114, 0.791], ["Si", 0.7543, 0.6146, 0.6913], ["N", 0.4343, 0.5683, 0.6949], ["O", 0.8297, 0.6591, 0.9402], ["O", 0.1029, 0.8741, 0.8495], ["O", 0.811, 0.8524, 0.9696], ["O", 0.8434, 0.7894, 0.5015], ["Si", 0.8262, 0.5425, 0.927], ["O", 0.6258, 0.4027, 0.6845], ["Ga", 0.2162, 0.1875, 0.7779], ["N", 0.252, 0.7085, 0.5057], ["Si", 0.9133, 0.0168, 0.576], ["O", 0.0094, 0.2623, 0.8339], ["N", 0.7465, 0.4993, 0.8949], ["N", 0.1293, 0.0673, 0.8003], ["N", 0.5996, 0.2989, 0.9401], ["O", 0.3882, 0.7466, 0.6694], ["O", 0.4858, 0.0139, 0.6374], ["O", 0.6896, 0.145, 0.4996], ["O", 0.6417, 0.7728, 0.9143], ["Ga", 0.2307, 0.7174, 0.6708], ["O", 0.8777, 0.19, 0.8877], ["O", 0.3176, 0.5539, 0.553], ["Ga", 0.5163, 0.8547, 0.8224], ["O", 0.7894, 0.2949, 0.6852], ["O", 0.6505, 0.691, 0.7941], ["Ga", 0.1778, 0.5384, 0.9371], ["Si", 0.4598, 0.8191, 0.6971], ["N", 0.3185, 0.0008, 0.5938], ["O", 0.5145, 0.5775, 0.7635], ["O", 0.5276, 0.8186, 0.5076], ["O", 0.1736, 0.2647, 0.9457], ["O", 0.074, 0.9474, 0.6083], ["O", 0.6302, 0.6741, 0.472], ["Si", 0.1803, 0.8054, 0.8221], ["O", 0.0713, 0.1117, 0.4774], ["O", 0.6544, 0.4018, 0.8457], ["O", 0.9033, 0.9015, 0.5607], ["O", 0.3908, 0.8804, 0.4573], ["Si", 0.6536, 0.3905, 0.5317], ["Si", 0.3028, 0.9551, 0.9132], ["O", 0.9957, 0.5037, 0.5201], ["O", 0.6355, 0.6043, 0.7016], ["N", 0.4595, 0.7255, 0.8217], ["O", 0.4905, 0.8397, 0.6015], ["O", 0.2484, 0.8902, 0.8007], ["O", 0.5544, 0.8547, 0.6713], ["N", 0.163, 0.3195, 0.7909], ["N", 0.1203, 0.5961, 0.894], ["O", 0.9376, 0.5156, 0.9109], ["Si", 0.9636, 0.1655, 0.8589], ["O", 0.3464, 0.3948, 0.8005], ["O", 0.0316, 0.9593, 0.6795], ["N", 0.4401, 0.1017, 0.8391], ["Ga", 0.7022, 0.0602, 0.6071], ["Si", 0.7614, 0.4639, 0.851], ["O", 0.3864, 0.8214, 0.9835], ["O", 0.375, 0.9391, 0.5286], ["N", 0.6181, 0.6636, 0.9752], ["Ga", 0.3162, 0.7429, 0.9479], ["N", 0.5507, 0.1095, 0.9698], ["Si", 0.0724, 0.3349, 0.9433], ["O", 0.8374, 0.244, 0.6194], ["O", 0.1757, 0.2482, 0.5921], ["O", 0.2752, 0.3366, 0.5383], ["O", 0.0333, 0.3044, 0.6382], ["Si", 0.6404, 0.1636, 0.9387], ["N", 0.1424, 0.2101, 0.7286], ["Si", 0.5561, 0.6965, 0.5057], ["Si", 0.5538, 0.9116, 0.6318], ["O", 0.916, 0.0343, 0.6208], ["O", 0.7506, 0.1483, 0.7427], ["O", 0.7791, 0.6236, 0.6472], ["O", 0.6647, 0.9295, 0.6159], ["O", 0.5711, 0.3427, 0.5038], ["Ga", 0.0287, 0.5326, 0.5665], ["Ga", 0.5394, 0.0336, 0.8703], ["Ga", 0.15, 0.7502, 0.5394], ["N", 0.6, 0.1413, 0.8946], ["N", 0.3954, 0.1877, 0.6199], ["Ga", 0.0022, 0.4329, 0.6445], ["Si", 0.2293, 0.3546, 0.5789], ["Si", 0.9302, 0.8642, 0.518], ["O", 0.61, 0.4597, 0.5677], ["Si", 0.4037, 0.6268, 0.6538], ["Si", 0.0362, 0.4965, 0.8861], ["N", 0.5448, 0.5106, 0.9068], ["O", 0.9982, 0.0803, 0.5518], ["N", 0.3169, 0.0845, 0.7756], ["Si", 0.5531, 0.4582, 0.8614], ["N", 0.2649, 0.3026, 0.8647], ["N", 0.9706, 0.2659, 0.9579], ["N", 0.2739, 0.3896, 0.7289], ["N", 0.4443, 0.189, 0.5389], ["O", 0.4706, 0.9477, 0.7902], ["N", 0.231, 0.7149, 0.8489], ["Si", 0.452, 0.9079, 0.4945], ["Ga", 0.1306, 0.6315, 0.7549], ["O", 0.071, 0.377, 0.899], ["N", 0.2794, 0.6111, 0.6393], ["Ga", 0.2863, 0.3113, 0.9227], ["O", 0.7759, 0.5766, 0.5776], ["Si", 0.5561, 0.3077, 0.6689], ["N", 0.7325, 0.307, 0.5524], ["O", 0.7388, 0.7452, 0.8544], ["O", 0.9787, 0.5849, 0.7431], ["N", 0.947, 0.518, 0.6101], ["N", 0.3848, 0.2053, 0.9153], ["O", 0.3, 0.0208, 0.9532], ["Si", 0.0264, 0.0161, 0.6409], ["Ga", 0.5499, 0.1523, 0.5018], ["Ga", 0.3824, 0.4427, 0.7022], ["O", 0.8509, 0.981, 0.7256], ["Ga", 0.9024, 0.889, 0.9295], ["N", 0.3026, 0.4508, 0.9429], ["O", 0.7643, 0.4359, 0.634], ["Si", 0.8567, 0.1024, 0.728], ["O", 0.4953, 0.6204, 0.6245], ["Ga", 0.3376, 0.1603, 0.8676], ["O", 0.0604, 0.1101, 0.8787], ["Ga", 0.5143, 0.2586, 0.896], ["O", 0.4278, 0.9765, 0.9073], ["O", 0.1816, 0.9607, 0.7359], ["O", 0.152, 0.4517, 0.5845], ["Si", 0.6762, 0.5598, 0.5521], ["O", 0.8, 0.7138, 0.7093], ["O", 0.2186, 0.8551, 0.6586], ["Ga", 0.2342, 0.5779, 0.5925], ["O", 0.2962, 0.0539, 0.6659], ["O", 0.04, 0.8065, 0.5184], ["Si", 0.7592, 0.6847, 0.817], ["O", 0.2738, 0.1525, 0.5097], ["Si", 0.6965, 0.8394, 0.8793], ["Si", 0.3489, 0.6499, 0.5278], ["O", 0.7972, 0.8955, 0.8951], ["Si", 0.7485, 0.4075, 0.6804], ["O", 0.0959, 0.1187, 0.6423], ["N", 0.4094, 0.6716, 0.9139], ["Si", 0.2441, 0.4199, 0.7758], ["N", 0.0602, 0.4742, 0.8399], ["O", 0.8941, 0.1846, 0.5039], ["O", 0.5084, 0.7434, 0.7272], ["N", 0.608, 0.6673, 0.548], ["N", 0.8605, 0.7323, 0.794], ["N", 0.2091, 0.6501, 0.9697], ["O", 0.9551, 0.1355, 0.7573], ["Ga", 0.9569, 0.4056, 0.812], ["Ga", 0.6162, 0.1548, 0.7361], ["O", 0.2295, 0.8201, 0.576], ["N", 0.7559, 0.1415, 0.9567], ["Ga", 0.7822, 0.1833, 0.5351], ["Si", 0.3462, 0.2566, 0.516], ["Ga", 0.5204, 0.7026, 0.5861], ["Ga", 0.19, 0.5689, 0.8392], ["O", 0.7764, 0.5632, 0.824], ["O", 0.1797, 0.6871, 0.7142], ["O", 0.7716, 0.4737, 0.9613]]}, "structure_after_r2scan": {"lattice_angstrom": [[13.113, 0.0, 0.0], [0.0, 13.113, 0.0], [0.0, 0.0, 36.269]], "sites_fractional": [["In", 0.0018, 0.9854, 0.4416], ["In", 0.1947, 0.1979, 0.4566], ["In", 0.9928, 0.505, 0.4652], ["In", 0.2818, 0.7574, 0.4518], ["In", 0.4993, 0.0291, 0.4283], ["In", 0.7144, 0.2005, 0.4453], ["In", 0.4842, 0.4165, 0.4591], ["In", 0.7514, 0.7587, 0.4576], ["Sb", 0.1158, 0.3739, 0.4177], ["Sb", 0.3389, 0.1374, 0.4002], ["Sb", 0.1351, 0.8574, 0.406], ["Sb", 0.3873, 0.6002, 0.4132], ["Sb", 0.6345, 0.3708, 0.4061], ["Sb", 0.873, 0.1179, 0.4024], ["Sb", 0.6318, 0.875, 0.4051], ["Sb", 0.8745, 0.6258, 0.4136], ["In", 0.0009, 0.2561, 0.3633], ["In", 0.241, 0.9903, 0.3585], ["In", 0.9956, 0.7429, 0.3624], ["In", 0.2497, 0.4993, 0.365], ["In", 0.4989, 0.2536, 0.3619], ["In", 0.7481, 0.9964, 0.3583], ["In", 0.4969, 0.7408, 0.3646], ["In", 0.7541, 0.5055, 0.3624], ["Sb", 0.125, 0.125, 0.3164], ["Sb", 0.375, 0.375, 0.3164], ["Sb", 0.125, 0.625, 0.3164], ["Sb", 0.375, 0.875, 0.3164], ["Sb", 0.625, 0.125, 0.3164], ["Sb", 0.875, 0.375, 0.3164], ["Sb", 0.625, 0.625, 0.3164], ["Sb", 0.875, 0.875, 0.3164], ["In", 0.0, 0.0, 0.2712], ["In", 0.25, 0.25, 0.2712], ["In", 0.0, 0.5, 0.2712], ["In", 0.25, 0.75, 0.2712], ["In", 0.5, 0.0, 0.2712], ["In", 0.75, 0.25, 0.2712], ["In", 0.5, 0.5, 0.2712], ["In", 0.75, 0.75, 0.2712], ["Sb", 0.125, 0.375, 0.226], ["Sb", 0.375, 0.125, 0.226], ["Sb", 0.125, 0.875, 0.226], ["Sb", 0.375, 0.625, 0.226], ["Sb", 0.625, 0.375, 0.226], ["Sb", 0.875, 0.125, 0.226], ["Sb", 0.625, 0.875, 0.226], ["Sb", 0.875, 0.625, 0.226], ["In", 0.0, 0.25, 0.1808], ["In", 0.25, 0.0, 0.1808], ["In", 0.0, 0.75, 0.1808], ["In", 0.25, 0.5, 0.1808], ["In", 0.5, 0.25, 0.1808], ["In", 0.75, 0.0, 0.1808], ["In", 0.5, 0.75, 0.1808], ["In", 0.75, 0.5, 0.1808], ["Sb", 0.125, 0.125, 0.1356], ["Sb", 0.375, 0.375, 0.1356], ["Sb", 0.125, 0.625, 0.1356], ["Sb", 0.375, 0.875, 0.1356], ["Sb", 0.625, 0.125, 0.1356], ["Sb", 0.875, 0.375, 0.1356], ["Sb", 0.625, 0.625, 0.1356], ["Sb", 0.875, 0.875, 0.1356], ["In", 0.0061, 0.9943, 0.0903], ["In", 0.2512, 0.2464, 0.0898], ["In", 0.9946, 0.507, 0.0877], ["In", 0.2497, 0.7475, 0.0895], ["In", 0.5006, 0.0038, 0.0891], ["In", 0.753, 0.2476, 0.0907], ["In", 0.5053, 0.4925, 0.0931], ["In", 0.7528, 0.7571, 0.0865], ["Sb", 0.135, 0.3832, 0.0463], ["Sb", 0.3809, 0.1314, 0.0427], ["Sb", 0.1287, 0.8686, 0.0403], ["Sb", 0.3885, 0.6218, 0.0495], ["Sb", 0.6335, 0.3842, 0.0451], ["Sb", 0.8717, 0.1114, 0.0477], ["Sb", 0.6406, 0.9005, 0.0423], ["Sb", 0.8927, 0.6471, 0.0377], ["In", 0.9922, 0.2535, 0.0121], ["In", 0.3006, 0.9535, 0.0045], ["In", 0.0639, 0.7365, 0.9805], ["In", 0.2673, 0.5086, 0.0005], ["In", 0.5316, 0.2523, 0.9968], ["In", 0.778, 0.011, 0.9851], ["In", 0.5131, 0.7565, 0.009], ["In", 0.7146, 0.557, 0.0059], ["O", 0.5914, 0.2959, 0.6236], ["Ga", 0.0402, 0.2883, 0.7534], ["O", 0.0177, 0.8026, 0.9276], ["Ga", 0.1297, 0.0199, 0.8518], ["N", 0.9426, 0.3874, 0.7596], ["O", 0.5657, 0.2137, 0.693], ["O", 0.5195, 0.1395, 0.7681], ["O", 0.9805, 0.9488, 0.7749], ["Ga", 0.8831, 0.6957, 0.7458], ["O", 0.5138, 0.0128, 0.488], ["Ga", 0.1279, 0.3364, 0.8435], ["O", 0.9192, 0.0203, 0.9482], ["Si", 0.8197, 0.5502, 0.6172], ["Si", 0.5368, 0.6418, 0.8008], ["Si", 0.8123, 0.2011, 0.6586], ["N", 0.1973, 0.5426, 0.7825], ["O", 0.2508, 0.0312, 0.8779], ["Ga", 0.7253, 0.7496, 0.9543], ["O", 0.0864, 0.4514, 0.9625], ["Si", 0.3453, 0.2974, 0.6383], ["Ga", 0.5092, 0.2069, 0.5883], ["O", 0.7231, 0.1197, 0.6514], ["O", 0.113, 0.6445, 0.5719], ["Ga", 0.1989, 0.9208, 0.6104], ["Si", 0.4376, 0.0726, 0.7924], ["O", 0.5336, 0.5504, 0.8303], ["N", 0.9333, 0.9773, 0.4928], ["Si", 0.2116, 0.2926, 0.7052], ["Si", 0.995, 0.0639, 0.7893], ["O", 0.0996, 0.7481, 0.7911], ["O", 0.6083, 0.1235, 0.5752], ["O", 0.3204, 0.3801, 0.6055], ["O", 0.3946, 0.7302, 0.5583], ["N", 0.6032, 0.9122, 0.8551], ["O", 0.3887, 0.9089, 0.7112], ["O", 0.37, 0.3124, 0.4756], ["Ga", 0.958, 0.919, 0.7189], ["O", 0.8017, 0.0801, 0.5677], ["O", 0.8472, 0.392, 0.8411], ["N", 0.4274, 0.3498, 0.6683], ["Si", 0.9755, 0.0947, 0.5073], ["Ga", 0.5509, 0.6563, 0.9232], ["O", 0.895, 0.1543, 0.6878], ["Si", 0.3718, 0.0679, 0.6305], ["N", 0.3202, 0.5227, 0.8589], ["Si", 0.3475, 0.3982, 0.8445], ["O", 0.71, 0.5039, 0.5147], ["Ga", 0.2649, 0.9518, 0.6947], ["N", 0.8064, 0.5023, 0.7061], ["Ga", 0.362, 0.8653, 0.5715], ["Si", 0.2231, 0.995, 0.7747], ["Si", 0.1282, 0.2312, 0.6324], ["Ga", 0.3882, 0.5246, 0.9095], ["O", 0.5539, 0.173, 0.4491], ["Ga", 0.6573, 0.4267, 0.9261], ["Ga", 0.885, 0.1619, 0.9355], ["Ga", 0.1364, 0.7578, 0.8947], ["N", 0.2416, 0.8427, 0.9166], ["O", 0.4439, 0.6295, 0.5003], ["Si", 0.9305, 0.4766, 0.7255], ["Ga", 0.7243, 0.3258, 0.6021], ["Ga", 0.3409, 0.0755, 0.5462], ["N", 0.229, 0.2762, 0.6601], ["N", 0.463, 0.3657, 0.8614], ["Ga", 0.367, 0.6786, 0.8574], ["Ga", 0.4287, 0.0922, 0.9411], ["O", 0.0054, 0.4431, 0.6919], ["O", 0.9803, 0.7927, 0.7352], ["Si", 0.5234, 0.625, 0.7201], ["O", 0.9272, 0.0844, 0.8254], ["Ga", 0.9729, 0.8159, 0.7894], ["Si", 0.7506, 0.6199, 0.6916], ["N", 0.4292, 0.5723, 0.6937], ["O", 0.827, 0.6614, 0.9406], ["O", 0.0972, 0.8779, 0.8468], ["O", 0.8074, 0.8552, 0.9689], ["O", 0.8358, 0.7938, 0.5022], ["Si", 0.8228, 0.5461, 0.9259], ["O", 0.619, 0.4069, 0.6846], ["Ga", 0.2117, 0.1905, 0.7763], ["N", 0.2476, 0.7106, 0.5053], ["Si", 0.9114, 0.0206, 0.5755], ["O", 0.0055, 0.2653, 0.8328], ["N", 0.7414, 0.5072, 0.8937], ["N", 0.1259, 0.0699, 0.7986], ["N", 0.596, 0.3024, 0.9386], ["O", 0.385, 0.7505, 0.6681], ["O", 0.4844, 0.0171, 0.6352], ["O", 0.6896, 0.151, 0.4996], ["O", 0.6374, 0.7765, 0.9134], ["Ga", 0.2267, 0.7225, 0.6691], ["O", 0.8749, 0.1915, 0.8864], ["O", 0.3131, 0.5548, 0.5522], ["Ga", 0.5138, 0.858, 0.8205], ["O", 0.7826, 0.3011, 0.6846], ["O", 0.6481, 0.6966, 0.7935], ["Ga", 0.1738, 0.5416, 0.9361], ["Si", 0.459, 0.8225, 0.695], ["N", 0.315, 0.0045, 0.5927], ["O", 0.5152, 0.5813, 0.7617], ["O", 0.5204, 0.8182, 0.5069], ["O", 0.1706, 0.2694, 0.9455], ["O", 0.0671, 0.9426, 0.6087], ["O", 0.6241, 0.6744, 0.4709], ["Si", 0.1763, 0.8086, 0.8202], ["O", 0.0707, 0.1133, 0.4775], ["O", 0.6516, 0.4048, 0.8456], ["O", 0.899, 0.9053, 0.5607], ["O", 0.3871, 0.8839, 0.4564], ["Si", 0.6539, 0.3979, 0.5312], ["Si", 0.2995, 0.9575, 0.9118], ["O", 0.9932, 0.503, 0.5196], ["O", 0.6298, 0.6076, 0.6979], ["N", 0.4565, 0.7285, 0.8202], ["O", 0.4885, 0.8449, 0.5991], ["O", 0.2464, 0.8936, 0.7998], ["O", 0.553, 0.856, 0.6686], ["N", 0.1581, 0.3222, 0.7894], ["N", 0.1168, 0.5991, 0.8931], ["O", 0.9337, 0.5189, 0.9096], ["Si", 0.961, 0.1678, 0.8575], ["O", 0.3409, 0.3977, 0.7991], ["O", 0.0238, 0.9655, 0.6798], ["N", 0.4377, 0.105, 0.8379], ["Ga", 0.7011, 0.0649, 0.6058], ["Si", 0.7577, 0.469, 0.8501], ["O", 0.3817, 0.8224, 0.9832], ["O", 0.3708, 0.9422, 0.5274], ["N", 0.6151, 0.6662, 0.974], ["Ga", 0.3127, 0.7455, 0.9466], ["N", 0.5472, 0.1133, 0.9687], ["Si", 0.069, 0.3392, 0.9424], ["O", 0.8351, 0.2539, 0.6192], ["O", 0.173, 0.2493, 0.5906], ["O", 0.2745, 0.3382, 0.5374], ["O", 0.0313, 0.3012, 0.6382], ["Si", 0.6374, 0.1669, 0.9374], ["N", 0.1378, 0.2123, 0.7274], ["Si", 0.5512, 0.6973, 0.5048], ["Si", 0.5525, 0.9152, 0.6296], ["O", 0.9135, 0.0393, 0.6202], ["O", 0.7467, 0.1584, 0.7419], ["O", 0.7864, 0.6311, 0.6486], ["O", 0.664, 0.9343, 0.6144], ["O", 0.5701, 0.3541, 0.5031], ["Ga", 0.0252, 0.533, 0.566], ["Ga", 0.538, 0.0365, 0.8682], ["Ga", 0.1451, 0.7521, 0.5388], ["N", 0.5953, 0.1435, 0.8937], ["N", 0.394, 0.1913, 0.6184], ["Ga", 0.9939, 0.4282, 0.643], ["Si", 0.2261, 0.3561, 0.5776], ["Si", 0.925, 0.8667, 0.5181], ["O", 0.6097, 0.4655, 0.5675], ["Si", 0.3999, 0.6305, 0.6524], ["Si", 0.0327, 0.4997, 0.8848], ["N", 0.5396, 0.5137, 0.9053], ["O", 0.9987, 0.0819, 0.5519], ["N", 0.3138, 0.0887, 0.7751], ["Si", 0.5491, 0.4617, 0.8598], ["N", 0.2609, 0.3061, 0.8634], ["N", 0.9672, 0.2692, 0.9569], ["N", 0.2685, 0.3914, 0.7273], ["N", 0.4433, 0.1912, 0.5377], ["O", 0.4691, 0.9526, 0.7888], ["N", 0.226, 0.7181, 0.8476], ["Si", 0.4482, 0.9097, 0.4936], ["Ga", 0.1267, 0.6338, 0.7529], ["O", 0.0683, 0.381, 0.8984], ["N", 0.2756, 0.615, 0.6381], ["Ga", 0.2816, 0.314, 0.9209], ["O", 0.7703, 0.587, 0.5793], ["Si", 0.5513, 0.3124, 0.6676], ["N", 0.7319, 0.3136, 0.5519], ["O", 0.7353, 0.745, 0.8545], ["O", 0.9752, 0.5866, 0.7418], ["N", 0.9429, 0.5175, 0.6093], ["N", 0.381, 0.2083, 0.914], ["O", 0.2979, 0.0228, 0.952], ["Si", 0.0226, 0.0165, 0.6403], ["Ga", 0.5496, 0.1511, 0.5015], ["Ga", 0.3768, 0.4467, 0.7006], ["O", 0.8413, 0.9892, 0.7247], ["Ga", 0.8992, 0.8917, 0.9287], ["N", 0.2987, 0.4543, 0.9414], ["O", 0.7586, 0.4444, 0.6344], ["Si", 0.8519, 0.1101, 0.7272], ["O", 0.4918, 0.6251, 0.6233], ["Ga", 0.3345, 0.1627, 0.8662], ["O", 0.0588, 0.1136, 0.877], ["Ga", 0.5101, 0.262, 0.8944], ["O", 0.4245, 0.9785, 0.9058], ["O", 0.1827, 0.9623, 0.7346], ["O", 0.1478, 0.4521, 0.5834], ["Si", 0.6748, 0.5665, 0.5523], ["O", 0.7881, 0.718, 0.7126], ["O", 0.2172, 0.8607, 0.6574], ["Ga", 0.2298, 0.5789, 0.5918], ["O", 0.2975, 0.0589, 0.6652], ["O", 0.0331, 0.8055, 0.5183], ["Si", 0.7569, 0.6883, 0.8163], ["O", 0.2733, 0.1563, 0.5082], ["Si", 0.693, 0.8416, 0.8781], ["Si", 0.344, 0.6511, 0.5273], ["O", 0.7933, 0.8972, 0.8946], ["Si", 0.7414, 0.4138, 0.6806], ["O", 0.0971, 0.1159, 0.6401], ["N", 0.4049, 0.6744, 0.9125], ["Si", 0.2387, 0.4221, 0.7741], ["N", 0.0569, 0.4765, 0.8387], ["O", 0.8958, 0.1889, 0.5043], ["O", 0.5068, 0.7469, 0.7253], ["N", 0.6042, 0.6716, 0.547], ["N", 0.8601, 0.7348, 0.7945], ["N", 0.2064, 0.6524, 0.9692], ["O", 0.9506, 0.1409, 0.7566], ["Ga", 0.952, 0.4071, 0.8111], ["Ga", 0.6126, 0.1617, 0.7348], ["O", 0.2241, 0.8249, 0.5746], ["N", 0.7527, 0.1462, 0.9562], ["Ga", 0.7826, 0.1903, 0.5347], ["Si", 0.3468, 0.2601, 0.5146], ["Ga", 0.5158, 0.707, 0.5848], ["Ga", 0.1859, 0.5715, 0.8374], ["O", 0.7721, 0.5659, 0.8221], ["O", 0.1744, 0.6908, 0.7123], ["O", 0.7683, 0.4759, 0.9598]]}, "definitions": "The barrier for holes is the channel's valence edge less the insulator's, and that for electrons is the insulator's conduction edge less the channel's. By our own rule, the glass's valence edge passes over one filled level for every 20 anions, which in oxides usually puts it 0.2 to 0.7 eV under the highest, and with nitrogen can put it further. Its conduction edge passes over up to as many empty levels that are spread over fewer than ten atoms.", "notes_on_the_results": {"caveats": ["The channel has next to no gap in this calculation, and any that the real one has would lower the barrier for electrons."]}, "run_times": ["r²SCAN and HSE06 on the channel's crystal in our DFT code (8 atoms): 59 s on 16 vCPUs (AMD EPYC).", "melt, quench and vibrations of the glass with PET-MAD, 6 runs (126 atoms): 2,041 to 3,072 s each on 4 vCPUs (AMD EPYC).", "r²SCAN relaxation of the glass in our DFT code, 6 runs (126 atoms): 145 to 223 s each on 16 vCPUs (AMD EPYC).", "levels of the glass in our DFT code, once with HSE06 and twice with dielectric-dependent PBE0, 6 runs (126 atoms): 369 to 1,123 s each on 16 vCPUs (AMD EPYC, Intel Xeon).", "melt and quench of the insulator on the channel with PET-MAD, 10 runs (315 atoms): 824 to 2,307 s each on 16 vCPUs (AMD EPYC, Intel Xeon).", "r²SCAN relaxation of the stack in our DFT code, 10 runs (315 atoms): 440 to 1,023 s each on 16 vCPUs (AMD EPYC, Intel Xeon)."]}